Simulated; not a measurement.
{"formula": "CoPO4·H2O", "space_group": "C2/c", "property": "orbital make-up of the electronic states", "method": {"name": "r²SCAN+U (U = 2.3 eV on Co), with Löwdin's projections of the states", "program": "our DFT code", "known_error": "In our tests on eleven compounds of Cr to Ni, VASP's U, which acts on other orbitals than our DFT code's, gave the d states 1 to 9 points more of the valence edge, in one made the lowest empty state another band's, and moved the d states' centre up by up to 0.4 eV and the anion's p down by up to 0.6 in the five where those were compared, while another choice of orbitals often changes a share by 10 to 60% of itself."}, "notes": ["Our DFT code projects the states on free atoms' orbitals, made orthogonal by Löwdin's method, and our own script averages over energy, so counts and shares are approximate.", "A shell's centre is the mean energy of the middle 80% of its filled states, over all its element's atoms, and its marks are the means around their 10% and 90% points. Its count includes its share of the bonds, so a formally empty shell has one too.", "What a shell has below the lowest energy that is counted, as in the 2s bands of N, O and F, is left out, so its count can be short.", "Energies are from the valence-band top, and states are counted down to −12 eV. A shell may have gaps between its marks, so its centre is a mean and needn't be a level. Weight in a distant band can pull a mark far out, and the centre too.", "The U lowers the filled states of the shell that it acts on and raises the empty ones, so these figures depend on its size.", "The shares of the highest filled and the lowest empty state are means over any states that are degenerate with them. Those within 0.3 eV can differ, since a flatter band nearby can outweigh that state.", "The rest of the states lies in shells that aren't named, such as most elements' outer s, or in no orbital, as between the atoms. Most metals' empty p shells aren't projected on, so their neighbours' counts and shares take in part of that weight.", "The remaining notes are on the crystal's structure and ground state.", "In our tests on oxides, the gap in r²SCAN with a U missed measured ones by 0.5 eV on average, and was about as often too wide as too narrow.", "r²SCAN+U can choose the wrong magnetic order, or give one to a crystal that really has none."], "caution": "The crystal's structure or ground state is in some doubt; see the notes after the results.", "values": {"filled_shells": {"Co 3d": {"electrons_per_atom": 6.7, "centre_eV": -4.74, "lower_mark_eV": -7.2, "upper_mark_eV": -1.4}, "H 1s": {"electrons_per_atom": 0.4, "centre_eV": -7.45, "lower_mark_eV": -8.6, "upper_mark_eV": -4.3}, "P 3p": {"electrons_per_atom": 1.0, "centre_eV": -5.01, "lower_mark_eV": -6.9, "upper_mark_eV": -2.3}, "O 2p": {"electrons_per_atom": 5.1, "centre_eV": -3.25, "lower_mark_eV": -7.3, "upper_mark_eV": -0.6}}, "shares_within_0.3_eV_of_the_valence_band_top_percent": {"O 2p": 88, "Co 3d": 10, "the rest": 2}, "shares_within_0.3_eV_of_the_conduction_band_bottom_percent": {"Co 3d": 81, "O 2p": 17, "P 3p": 1, "the rest": 1}, "shares_of_the_highest_filled_state_percent": {"O 2p": 89, "Co 3d": 9, "the rest": 1}, "shares_of_the_lowest_empty_state_percent": {"Co 3d": 81, "O 2p": 17, "P 3p": 1, "the rest": 1}}, "structure": {"cell": {"a": 6.561, "b": 7.933, "c": 7.305, "beta": 114.04}, "sites": [["Co", "4c", 0.25, 0.25, 0], ["H", "8f", 0.091, 0.0485, 0.6996], ["P", "4e", 0, 0.4211, 0.25], ["O", "4e", 0, 0.8772, 0.25], ["O", "8f", 0.0347, 0.3073, 0.094], ["O", "8f", 0.2108, 0.4716, 0.8508]], "relaxed_in": "r²SCAN+U (U = 2.3 eV on Co)", "starting_structure": "a guess, made by putting other elements into another crystal's structure, and relaxing or resizing it with learned potentials"}, "ground_state": {"method": "r²SCAN+U", "program": "our DFT code", "energy_above_hull_meV_per_atom": 8, "magnetic_order": "antiferromagnetic", "kind_of_order_is_decided_in_this_method": false}, "notes_on_the_results": {"notes": ["The remaining notes are on the crystal's structure and ground state.", "The electrons with a U may settle in several states, and this is the lowest that a search found in this cell."]}, "run_times": {"this_property": ["Our DFT code, r²SCAN+U single point with density of states (18 atoms, 144 k-points, 1,296-point k-mesh for the density of states, spin-polarised): 1.7 min on 16 vCPUs (Intel Xeon)."]}}